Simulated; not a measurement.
{"fragment": "CHCHCHCHCHCH", "formula": "C6H6", "face": "W(110)", "about": "Part of a network of reactions for the thermal atomic layer deposition of W on itself. The slab was cut from the crystal at rev-vdW-DF2's lattice (a = 3.172 Å), and is 6.7 Å thick, with its lowest 50% of atoms held. In rev-vdW-DF2's tests of this slab with Cl, CO and an adatom, a finer k-mesh than the energies' moved an energy of adsorption by up to 0.04 eV (2.1%), a wider cell (where the site was the same) by 0.010 eV (0.5%), and more held layers by 0.02 eV (0.8%), where the percentages are of those energies' mean size.", "method": "Plane-wave PAW DFT. rev-vdW-DF2 made the structures and vibrations, from starts that learned potentials proposed, and r²SCAN+rVV10, optB88-vdW and RPBE are single points on those structures. optB88-vdW is close kin to rev-vdW-DF2, so their agreement shows little, and RPBE has no dispersion, so it binds large fragments too weakly. A star marks what is adsorbed. Each fragment is alone in its cell on a clean face, where a film that grows is crowded and rough. Energies are electronic, with no zero-point energy unless they say so. The slab is W64, with its lowest 32 atoms held, in a cell of 1.14 nm² by 22.5 Å, with a dipole correction. Its k-mesh is 3×3 for structures and 3×3 for energies, which are extrapolated from a Gaussian smearing of 0.2 eV. Each energy had a search for lower electronic states. rev-vdW-DF2's also tested for a magnet, and the other methods have spin only where it found one. Free molecules and solids were relaxed in rev-vdW-DF2 too, in cells and meshes of their own, and each method has one cutoff for them and the slab. Atoms count as bonded within 1.22 times the sum of their covalent radii plus 0.1 Å, and hollows of different stacking aren't told apart. Wavenumbers are with the slab held still, so by the reduced mass the stretch of a bond to one of its atoms is too low, by up to about half where that atom is much the lighter.", "search": "The learned potential PET-MAD relaxed 112 starts, which were made by docking it at random sites. It then tried 96 changes to the lowest. Another learned potential relaxed 144 more starts. DFT relaxed 5 of the proposed structures.", "known_errors": ["Against 9 binding energies of H, O and small molecules on Ru, Rh and Ir, derived from measurements, the mean absolute error was 0.33 eV (29% of the mean size) in rev-vdW-DF2, 0.49 (43%) in r²SCAN+rVV10, 0.33 (29%) in optB88-vdW and 0.29 (25%) in RPBE. In rev-vdW-DF2, all of them were too strong. RPBE's error is mostly that of NH₃ and two alkanes, which it binds too weakly or not at all. In rev-vdW-DF2, 7 differences between them of over 0.2 eV (0.61 on average) were 25% off, and 100% had the right sign. So rev-vdW-DF2 missed our pass mark (0.2 eV and 25%, with differences under 50% off and 85% right in sign). Trends between faces are barely tested. No measured case had a halogen, a precursor or a large ligand, or was on Mo or a compound.", "A random 75 early fragments were searched again, about three times as hard and from another seed. In rev-vdW-DF2 that found a state over 0.1 eV lower (3% of a mean formation energy) in 6 of them, by at most 0.8 eV. The larger ones among them had had about 50 to 65 starts on PET-MAD, where later ones have 112."], "first_starts_that_became_something_else_on_PET-MAD": {"C6H6*": 8, "cyclo[CH(CHCHCH)CHCH]*": 2, "CHCHCHCHCCH* + H*": 2, "CH2CHCHCHCCH*": 1, "others": 2}, "formation_energy_eV": {"reaction": "6 CH4(g) → CHCHCHCHCHCH* + 9 H2(g)", "rev-vdW-DF2": 3.38, "r²SCAN+rVV10": 3.68, "optB88-vdW": 3.67, "RPBE": 5.68, "range": "2.30 eV, 56% of their mean size (0.30 eV without RPBE)", "signs": "agree"}, "in_rev-vdW-DF2": {"bonded": "C to 3 W (×2); C to 2 W (×3); C to 1 W; H to 1 W", "bonds_to_the_slab_Å": {"C1–W(s)": [2.19, 2.24, 2.28], "C3–W(s)": [2.36, 2.42], "C5–W(s)": [2.19, 2.59], "C7–W(s)": [2.39, 2.62], "C9–W(s)": [2.27], "C11–W(s)": [2.14, 2.3, 2.33], "H12–W(s)": [2.11]}, "own_bonds_Å": {"C1–C3": 1.5, "C3–C5": 1.5, "C5–C7": 1.48, "C7–C9": 1.45, "C9–C11": 1.44, "C11–H12": 1.15}, "bader_charge_e": -2.23, "bader_charges_e": {"C1": -0.79, "C3": -0.26, "C5": -0.34, "C7": -0.2, "C9": -0.16, "C11": -0.68}, "work_function_eV": {"clean": 5.02, "with_it": 4.28}, "d_band_centre_of_the_bonded_atoms_when_clean_eV": 0.0, "largest_move_of_a_slab_atom_Å": 0.14, "wavenumbers_cm-1": "178 199 273 280 312 343 358 423 437 464 488 501 621 657 677 691 776 834 878 949 964 1049 1062 1078 1149 1171 1206 1233 1328 1351 2481 2813 2824 2910 3016 3033", "poses_and_their_eV_above_it_on_the_structures_mesh": [["C to 3 W (×2); C to 2 W (×3); C to 1 W; H to 1 W", 0.0], ["C to 3 W (×2); H to 1 W (×2); C to 1 W (×2); C to 2 W (×2)", 0.09], ["C to 3 W (×3); H to 1 W (×2); C to 1 W (×2); C to 2 W", 0.27], ["C to 3 W (×2); H to 1 W (×2); C to 1 W (×2); C to 2 W (×2)", 0.28], ["C to 3 W (×2); H to 1 W (×3); C to 1 W (×3); C to 2 W", 0.33]], "structure_Å": "C1 0.00 0.00 1.51; H2 0.65 -0.40 2.32; C3 -0.96 1.07 1.93; H4 -0.68 1.77 2.74; C5 -2.36 0.55 1.94; H6 -2.50 -0.50 2.29; C7 -3.50 1.47 2.16; H8 -3.27 2.37 2.74; C9 -4.88 1.03 2.28; H10 -5.50 1.52 3.03; C11 -5.37 -0.11 1.55; H12 -6.34 -0.48 2.03; W(s) -1.45 -0.99 0.06; W(s) 1.34 -0.92 0.03; W(s) 0.36 1.67 0.06; W(s) -2.37 1.69 0.07; W(s) -5.12 1.72 0.13; W(s) -6.94 -0.87 0.04; W(s) -4.19 -1.00 0.00"}, "run_times": ["a search for a fragment's poses with the learned potential PET-MAD (76 atoms): 340 s on 16 vCPUs (AMD EPYC).", "relaxations with a learned potential, and not DFT (76 atoms): 18 s on one shared H100.", "rev-vdW-DF2 relaxation of a slab, 6 runs (64 to 76 atoms): 78 to 357 s each on 16 vCPUs (AMD EPYC, Intel Xeon).", "rev-vdW-DF2 single point on a slab, with a search for lower electronic states, 4 runs (64 to 76 atoms): 35 to 400 s each on 16 vCPUs (AMD EPYC, Intel Xeon).", "r²SCAN+rVV10 single point on a slab, with a search for lower electronic states, 2 runs (64 to 76 atoms): 196 to 397 s each on 16 vCPUs (Intel Xeon).", "optB88-vdW single point on a slab, with a search for lower electronic states, 2 runs (64 to 76 atoms): 58 to 75 s each on 16 vCPUs (AMD EPYC).", "RPBE single point on a slab, with a search for lower electronic states, 2 runs (64 to 76 atoms): 36 to 143 s each on 16 vCPUs (AMD EPYC, Intel Xeon).", "rev-vdW-DF2 force constants of an adsorbate by finite differences in the DFT code, 2 runs (76 atoms): 852 to 1,007 s each on 16 vCPUs (AMD EPYC)."]}